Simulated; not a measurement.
{"formula": "Mg5SnCl12", "space_group": "C2/m", "property": "Mössbauer parameters", "of": {"nucleus": "119Sn"}, "method": {"name": "r²SCAN+rVV10", "program": "dft", "known_error": "In our tests its isomer shifts missed 27 measured ones by 0.12 mm/s on average, and its splittings were typically a quarter off, and too large for tin(II)."}, "notes": ["The parameters are for atoms at rest. Velocities are for the γ ray of 23.87 keV. The splitting has the sign of eQVzz, for the excited level's tabulated quadrupole moment Q of −132 mb (Stone, IAEA, INDC(NDS)-0833, 2021).", "The isomer shift is against CaSnO₃ or SnO₂, from the density at the nucleus by a straight line that is fitted to the measured shifts of 27 sites. How well it ranks similar crystals hasn't been tested.", "Spin–orbit coupling is left out, which can move the gradients at and beside Sn. In our tests it moved some heavy elements' by next to nothing, and Bi's in Bi₂Se₃ by over half.", "The remaining notes are on the crystal's structure and ground state.", "The gap of a halide in r²SCAN+rVV10 is typically 25 to 35% too narrow, by our tests."], "structure": {"cell": {"a": 6.451, "b": 11.172, "c": 11.848, "beta": 100.45}, "sites": [["Mg", "2a", 0, 0, 0], ["Mg", "4g", 0, 0.3334, 0], ["Mg", "4h", 0, 0.1667, 0.5], ["Sn", "2d", 0, 0.5, 0.5], ["Cl", "4i", 0.1699, 0, 0.6242], ["Cl", "4i", 0.3726, 0, 0.1156], ["Cl", "8j", 0.1292, 0.1663, 0.8865], ["Cl", "8j", 0.2272, 0.3142, 0.6243]], "relaxed_in": "r²SCAN+rVV10", "starting_structure": "a calculated one from the Alexandria database"}, "values": {"sites": {"Sn": {"isomer_shift_mm_per_s": 4.43, "quadrupole_splitting_mm_per_s": -0.28, "Vzz_1e21_V_per_m2": 3.36, "asymmetry": 0.01, "Vzz_axis": "at 59° to its shortest bond (to Cl)"}}}, "ground_state": {"method": "r²SCAN+rVV10", "program": "dft", "energy_above_hull_meV_per_atom": 35, "magnetic_order": "none"}, "notes_on_the_results": {"notes": ["By Löwdin's projections, Sn's valence shell holds 1.97 s and 1.39 p electrons, of which the p orbital along the axis of Vzz holds 0.41 electrons, and the two across it 0.49 each on average. These counts move charge from anions to cations, so they compare only between sites with like neighbours, and to about 0.03 electron. In our tests an imbalance of under 0.2 electron followed the gradient poorly. In a few test crystals an s electron was worth about +3.6 mm/s of shift, and a p electron −0.4."]}, "run_times": {"this_property": ["r²SCAN+rVV10 single point with electric field gradients (18 atoms, 108 k-points): 14 s on 16 vCPUs (Intel Xeon).", "r²SCAN+rVV10 single point (18 atoms, 108 k-points): 9 s on 16 vCPUs (AMD EPYC).", "Together these used 6.1 vCPU-minutes."]}}